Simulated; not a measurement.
{"formula": "SnS", "space_group": "Cmc2_1", "property": "infrared spectrum", "method": {"name": "r²SCAN+rVV10, from the harmonic vibrations at Γ and the Born charges, with the response to a field in r²SCAN", "program": "dft", "known_error": "In our tests of r²SCAN on 200 measured infrared and Raman lines of 41 crystals, half of the frequencies were within 1.6% and nine in ten within 7%, soft ones worst, but no intensity was compared with a measurement."}, "notes": ["Only a few kinds of bond are examined in naming a mode's motion, so it may also stretch others.", "The lines are at their harmonic, transverse frequencies. Stability away from Γ wasn't calculated. Intensities are areas, averaged over directions and for a mole of the formula as it's written. A relative one has the largest as 100, and is null where symmetry forbids the line. Brackets give the direction of the field that is absorbed. Only the main shares of the kinetic energy are given.", "The values leave out spin–orbit coupling.", "The remaining notes are on the crystal's structure and ground state.", "A real form can lie above another if it is made at high pressure or temperature. DFT can also misrank two forms, as r²SCAN puts rutile above anatase, and hcp Co above bcc."], "caution": "The crystal's structure or ground state is in some doubt; see the notes after the results.", "values": {"infrared_active_lines": 7, "strongest_line_cm-1": 164, "its_intensity_km_per_mol": 535, "total_intensity_km_per_mol": 1448, "highest_polar_longitudinal_frequency_cm-1": 296, "lines": [{"frequency_cm-1": 60, "symmetry": "A2", "relative_intensity": null, "raman_active": true, "kinetic_energy": "Sn 96%"}, {"frequency_cm-1": 85, "symmetry": "B2 (∥ b)", "relative_intensity": 2, "raman_active": true, "kinetic_energy": "Sn 91%"}, {"frequency_cm-1": 86, "symmetry": "A1 (∥ c)", "relative_intensity": 12, "raman_active": true, "kinetic_energy": "Sn 79%, S 21%"}, {"frequency_cm-1": 164, "symmetry": "B1 (∥ a)", "relative_intensity": 100, "raman_active": true, "kinetic_energy": "S 79%, Sn 21%", "motion": "stretches Sn–S"}, {"frequency_cm-1": 186, "symmetry": "A1 (∥ c)", "relative_intensity": 60, "raman_active": true, "kinetic_energy": "S 66%, Sn 34%"}, {"frequency_cm-1": 215, "symmetry": "B2 (∥ b)", "relative_intensity": 53, "raman_active": true, "kinetic_energy": "S 82%, Sn 18%"}, {"frequency_cm-1": 219, "symmetry": "A2", "relative_intensity": null, "raman_active": true, "kinetic_energy": "S 96%", "motion": "stretches Sn–S"}, {"frequency_cm-1": 236, "symmetry": "A1 (∥ c)", "relative_intensity": 19, "raman_active": true, "kinetic_energy": "S 91%", "motion": "stretches Sn–S"}, {"frequency_cm-1": 237, "symmetry": "B2 (∥ b)", "relative_intensity": 25, "raman_active": true, "kinetic_energy": "S 88%", "motion": "stretches Sn–S"}]}, "structure": {"cell": {"a": 3.977, "b": 11.472, "c": 4.328}, "sites": [["Sn", "4a", 0, 0.1212, 0], ["S", "4a", 0, 0.3451, 0.103]], "relaxed_in": "r²SCAN+rVV10", "starting_structure": "a calculated one from the Alexandria database"}, "ground_state": {"method": "r²SCAN+rVV10", "program": "dft", "energy_above_hull_meV_per_atom": 7, "magnetic_order": "none"}, "notes_on_the_results": {"notes": ["By symmetry, the optical modes are 2A2, seen in Raman spectra alone; and 3A1 + B1 + 3B2, seen in both Raman and infrared spectra.", "The Born charges, as means over directions and each element's atoms, are 3.46 for Sn and −3.46 for S. A line's dipole needn't follow from the mean Born charges, since their principal values run from −4.22 to −2.45 for S.", "The remaining notes are on the crystal's structure and ground state.", "The crystal lies 7 meV per atom above another structure of this formula, a measured one (COD 8104281) in space group Pnma.", "At its size, the gap in r²SCAN+rVV10 is typically 20 to 40% too narrow, by our tests, and can be under half the real one."]}, "run_times": {"this_property": ["r²SCAN+rVV10 finite-difference Γ-point phonons with their ground state (4 atoms, 216 k-points): 17 s on 16 vCPUs (Intel Xeon).", "r²SCAN DFPT permittivity and Born charges with their ground state (4 atoms, 216 k-points, 675-point k-mesh for the density and further k-points of its own for the field's response): 37 s on 4 vCPUs (AMD EPYC).", "Together these used 7.0 vCPU-minutes."]}}